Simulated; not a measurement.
{"formula": "CsDy2CuS4", "space_group": "Cmcm", "property": "relaxed structure and formation energy", "method": {"name": "r²SCAN", "program": "our DFT code", "known_error": "On compounds of trivalent lanthanides with 4f in the core in our tests, it missed measured volumes by 1.5% and five formation enthalpies by 0.1 eV per atom on average. Its competing phases and elements may have used any of our builds. Put on one zero, their energies agreed within 0.13 meV per atom in nine of ten, but about one magnetic run in fifty ended in another state."}, "notes": ["A learned potential took the relaxation's first steps, and DFT finished it. No distortion of lower symmetry was looked for, except any that an order of spins or orbitals brings, so the crystal may be unstable against one.", "The hull is built from a list of measured and predicted phases of these elements, in the same method. Most of those were relaxed by a learned potential and then loosely by DFT, which in a few left the potential's cell as it was.", "A label such as S1 counts that element's sites, in the structure's order.", "The formation energy is relative to bcc Cs, hcp Dy (taken without spin, though weak 5d moments would lower that metal by about 20 meV per atom in r²SCAN with 4f frozen), fcc Cu and orthorhombic S₈.", "Our list of phases has no other structure of this formula, so none was compared.", "Dy is calculated as trivalent, with its 4f electrons held in the core, so their moment and levels are left out. Its PAW file is pslibrary's, regenerated with an added f projector that was set by agreement with VASP.", "Holding 4f in the core leaves false steps in formation energy from one lanthanide to the next. The energy above the hull mostly cancels these steps. A frozen 4f shell overstates the lanthanides' contraction. In our r²SCAN tests against measured cells, insulators' volumes were typically 2% too large with Pr or Nd and 1 to 2% too small with Dy to Tm, against 0.5% too large with Y, La or Lu.", "r²SCAN puts Cu's and Ag's filled d levels too high, so such a compound's gap is typically 0.6 to 1.1 eV too narrow, and can close."], "values": {"formation_energy_eV_per_atom": -1.907, "energy_above_hull_meV_per_atom": 0, "band_gap_eV": 1.25, "gap_is_direct": false, "least_direct_gap_eV": 1.27, "density_g_per_cm3": 5.57, "volume_Å3_per_atom": 24.2, "magnetic_order_without_4f_moments": "none", "dimensions_of_bonding": 3, "is_polar": false, "nearest_neighbours_Å": {"Cu–S": 2.33, "Dy–S": 2.7, "Cs–S": 3.32}, "neighbours": {"Cs": "8 S (2 at 3.32, 4 at 3.43 and 2 at 3.76 Å) and 3 Cu (2 at 3.74 and 1 at 3.85 Å) [1 more S at 4.36 Å]", "Dy": "6 S at 2.70 to 2.87 Å and 2 Cu at 3.32 Å [DyS₆ octahedron, angles 81 to 97°]", "Cu": "4 S (2 at 2.33 and 2 at 2.34 Å) and 4 Dy at 3.32 Å [CuS₄ tetrahedron, angles 106 to 118°]", "S1": "4 Dy at 2.87 Å and 2 Cs at 3.76 Å", "S2": "2 Cu at 2.33 Å (118° apart), 2 Dy at 2.71 Å and 2 Cs at 3.32 Å", "S3": "1 Cu at 2.34 Å, 3 Dy (2 at 2.70 and 1 at 2.77 Å) and 2 Cs at 3.43 Å"}, "shortest_distances_of_other_pairs_Å": {"Cs–Cs": 3.99, "Dy–Dy": 3.99, "Cu–Cu": 3.99}, "lowest_mixture_of_other_formulas": [{"formula": "Cs2Dy4Cu4S9", "space_group": "C2/m", "share_of_atoms": 0.594, "formation_energy_eV_per_atom": -1.644, "structure_is_from": "OQMD"}, {"formula": "CsDy5S8", "space_group": "C2/m", "share_of_atoms": 0.219, "formation_energy_eV_per_atom": -2.338, "structure_is_from": "Alexandria"}, {"formula": "CsDyS2", "space_group": "P6_3/mmc", "share_of_atoms": 0.188, "formation_energy_eV_per_atom": -2.146, "structure_is_from": "the Materials Project"}], "energy_above_that_mixture_meV_per_atom": -17}, "structure": {"cell": {"a": 3.995, "b": 14.025, "c": 13.821}, "sites": [["Cs", "4c", 0, 0.1052, 0.25], ["Dy", "8f", 0, 0.3658, 0.061], ["Cu", "4c", 0, 0.8306, 0.25], ["S", "4a", 0, 0, 0], ["S", "4c", 0, 0.4161, 0.25], ["S", "8f", 0, 0.2561, 0.6057]], "relaxed_in": "r²SCAN", "before_relaxation": {"source": "a calculated one from the Alexandria database", "space_group": "Cmcm", "cell": {"a": 4.011, "b": 14.097, "c": 13.872}, "sites": [["Cs", "4c", 0, 0.1059, 0.25], ["Dy", "8f", 0, 0.3661, 0.0614], ["Cu", "4c", 0, 0.8317, 0.25], ["S", "4a", 0, 0, 0], ["S", "4c", 0, 0.4176, 0.25], ["S", "8f", 0, 0.2554, 0.6053]]}}, "notes_on_the_results": {"notes": ["Through its 6 S, Dy shares edges with 5 Dy and 2 Cu, and corners with 3 Dy (Dy–S–Dy 150 to 180°) and 1 Cu. Through its 4 S, Cu shares edges with 4 Dy, and corners with 2 Dy and 2 Cu (Cu–S–Cu 118°). That count leaves out Cs.", "The relaxed crystal is itself among the listed phases, one from Alexandria.", "No moments survive from a start with parallel spins.", "The band gap is indirect, from a point near k = (0, 1, 0.44) to the zone-boundary point k = (0, 1, 0). At their nearest, the two edges' k-points lie 0.20 Å⁻¹ apart. The least direct gap lies at the zone-boundary point k = (0, 1, 0). Here k is in the reciprocal axes of the conventional cell."]}, "run_times": {"relaxation_and_ground_state": ["The learned potential PET-OMat, first guess at the structure, which DFT may not use (16 atoms): 7 s on 4 vCPUs (Intel Xeon).", "Our DFT code, r²SCAN single point, 2 runs (16 atoms): 33 s (24 k-points, spin-polarised) and 50 s (96 k-points) on 4 vCPUs (Intel Xeon).", "Our DFT code, r²SCAN relaxation (16 atoms, 24 k-points, 5 steps): 31 s on 4 vCPUs (Intel Xeon).", "Our DFT code, r²SCAN single point with band energies, 3 runs (16 atoms, 24 k-points): from 15 s (bands at 41 k-points) to 23 s (bands at 34 k-points) on 16 vCPUs (Intel Xeon), summing to 55 s.", "Together these used 23 vCPU-minutes."]}}